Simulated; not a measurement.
{"formula": "LaVI5O16", "space_group": "P2_1/c", "property": "the gap and the moments in a hybrid functional", "method": {"name": "a hybrid functional, starting from the crystal as relaxed in r²SCAN", "program": "dft", "settings": {"hybrid": "PBE0"}, "run_in": "PBE0", "as_run": ["The DFT code calculated the crystal as relaxed in r²SCAN, with no atom moved and in its magnetic order, in PBE0, which has 25% exact exchange at every range, with the rest of exchange and correlation from PBE."], "in_general": "Bands and any moments are made self-consistent in the hybrid from the ground state's magnetic order, with atoms held and without spin–orbit coupling. The less a crystal screens, the more exact exchange it needs. In our tests against 125 nonmagnetic solids' measured gaps, HSE06 was mostly nearer where PBE0 gave under 5 eV, which averaged 0.5 too wide. PBE0 was nearer above. Beyond 6.5 eV both fell short. The DFT code gives the levels and the moments, and our own scripts find the band edges among them."}, "notes": ["The DFT code calculated the crystal as relaxed in r²SCAN, with no atom moved and in its magnetic order, in PBE0, which has 25% exact exchange at every range, with the rest of exchange and correlation from PBE."], "structure": {"cell": {"a": 7.521, "b": 18.117, "c": 12.679, "beta": 124.25}, "sites": [["La", "4e", 0.0128, 0.2343, 0.2591], ["V", "4e", 0.4965, 0.5009, 0.7688], ["I", "4e", 0.0238, 0.5052, 0.2424], ["I", "4e", 0.1272, 0.6296, 0.5519], ["I", "4e", 0.3176, 0.3254, 0.1004], ["I", "4e", 0.345, 0.6634, 0.0675], ["I", "4e", 0.4631, 0.1235, 0.065], ["O", "4e", 0.0004, 0.0945, 0.2038], ["O", "4e", 0.0511, 0.1763, 0.4525], ["O", "4e", 0.1004, 0.0511, 0.8786], ["O", "4e", 0.1752, 0.6598, 0.8957], ["O", "4e", 0.2044, 0.6977, 0.4786], ["O", "4e", 0.2142, 0.6819, 0.6938], ["O", "4e", 0.2544, 0.194, 0.978], ["O", "4e", 0.2685, 0.2204, 0.7082], ["O", "4e", 0.2876, 0.0774, 0.6296], ["O", "4e", 0.3082, 0.5227, 0.2967], ["O", "4e", 0.319, 0.5639, 0.0853], ["O", "4e", 0.3134, 0.5158, 0.7976], ["O", "4e", 0.3525, 0.0879, 0.1526], ["O", "4e", 0.347, 0.686, 0.3112], ["O", "4e", 0.3636, 0.5709, 0.6148], ["O", "4e", 0.3943, 0.1673, 0.41]], "relaxed_in": "r²SCAN", "starting_structure": "a measured one from the Crystallography Open Database"}, "values": {"band_gap_by_PBE0_in_eV": 4.39}, "notes_on_the_results": {"notes": ["Band gap (PBE0): 4.39 eV, indirect, from the zone-boundary point k = (0.5, 0, −0.5) to the zone-boundary point k = (0.5, 0, 0). At their nearest, the two edges' k-points lie 0.30 Å⁻¹ apart. Both edges belong to the majority spin. The least direct gap within one spin is 4.42 eV, at the zone-boundary point k = (0.5, 0, 0). r²SCAN's own gap is 1.56 eV, and its least direct gap within one spin is 1.57 eV. Here k is in the reciprocal axes of the conventional cell.", "Moments in PBE0: V 0.72 (0.70 before) μB, with a net moment of 1.00 μB per formula unit."]}, "run_times": {"this_calculation": ["PBE0 single point with band energies (92 atoms, 4 k-points, bands at 1 k-point, spin-polarised): 12 min on 32 vCPUs (Intel Xeon)."]}}